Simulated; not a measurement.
{"property": "binding energies and charge levels of a defect pair", "host": "wurtzite GaN", "formula": "GaN", "space_group": "P6_3mc", "defect": "Al on a site of Ga next to As on a site of N", "symbol": "Al_Ga–As_N", "method": "The defects' values and the gaps are calculated by DFT, and not measured. The main ones are the hybrid HSE06's, with r²SCAN's beside them where those were obtained. The program is the DFT code, a plane-wave PAW code, at 420 eV, with one mean-value k-point in each supercell. In every functional the cell is held at r²SCAN's lattice, and the host's sites and the distances between them are r²SCAN's. At each charge r²SCAN relaxed many starts in the small cell (sites, bonds made or broken, spins and random moves), and the best of those in the main cell. HSE06 then relaxed the best few at the charges that might be stable, with further starts where a carrier might settle on one atom. Charged cells have Kumagai and Oba's correction (Phys. Rev. B 89, 195205), by our own code, with the static permittivity. Band edges are the perfect crystal's in the same functional, a hybrid's from a coarse mesh plus r²SCAN's change to a fine one, and they aren't shifted to the measured gap. As a check of the size, r²SCAN's lowest structures were relaxed again in the large cell. There is no spin–orbit coupling, dispersion term or vibrational energy. Each run's spin is collinear and fixed. Open shells with no net spin were tried only on dangling bonds in a covalent crystal, or where some moments had turned over by themselves. Holes on separate anions were mostly tried only with parallel spins, so their net spin is undecided.", "known_error": "Against 60 measured levels of pairs, most of them in Si and none a deep one in an oxide, this method's HSE06 missed by 0.09 eV on average and by at most 0.42, so close levels or spins may be in the wrong order, and 14 of the 60 came out metastable or at or beyond a band's edge. Against 18 measured binding energies HSE06 missed by 0.21 eV on average and by at most 0.74, nearly always binding too strongly. Other functionals' values weren't checked against measurements. Levels in wide-gap oxides and nitrides are probably less sure, since they move with the share of exact exchange. The large cell moved about 95% of r²SCAN's levels and bindings by 0.09 eV or less, though it tends to move a layered host's further. Searching 61 defects again, with three times the random moves, found a lower state in HSE06 for 5 of them, by 0.2 to 0.5 eV, and at 7 of 183 stable charges.", "definitions": "The two parts are nearest neighbours of their kinds of site, and an interstitial lies beside its partner or on an atom beside it. A binding energy is the separate parts' energy less the pair's, so it's positive where they attract. At a fixed charge the parts share it in the cheapest way that their counted states allow, which may leave a hole (h⁺) or an electron (e⁻) to the crystal. At a given Fermi level each has its own stable charge, and electrons come and go at that level. A neutral defect is the lowest of its neutral state and its charged ones with their carriers given to the crystal, at the band's edge or self-trapped. Each charge has the lowest sites, shape and spin that were found for it, so a level may join states on unlike sites. Levels are thermodynamic. Stable charges, structures and unlabelled values are HSE06's. A level at or just beyond an edge is of a localised state, and may lie inside the real gap, above all where HSE06's is too narrow. Another functional's values are for the same charges, from its own valence band, and may lie outside its own gap. They're left out where no such state was obtained in it, or its lowest isn't counted. A state isn't counted if a carrier has over 30% of its weight spread on the far half of the atoms, so shallow, hydrogen-like levels are missing, and such a donor or acceptor shows as charged across the gap. Nor is one in which the host breaks down at an extreme charge, by joining its anions with more holes than the parts bring or by further atoms leaving their sites, though most that have a milder charge's shape do count, as do most pairs with v_O at +2. Such states weren't searched in full. A state's energy is its cell's less the perfect cell's, with its electrons exchanged at the valence band's top and no reservoir for its atoms. Its nearest atoms are in Å from its middle. An atom's moment is the spin in its share of the cell, which can be a neighbour's dangling bond's. A small v is a vacancy.", "notes_with_values_in_HSE06_unless_they_name_another_method": ["Some of these results are doubtful; see the notes after them."], "band_gap_eV": {"HSE06": 3.2, "r2SCAN": 2.35}, "binding_energies": {"at_fixed_charge": [{"reaction": "Al_Ga(0) + As_N(+1) + h⁺ → Al_Ga–As_N(+2)", "binding_eV": {"HSE06": -0.14}}, {"reaction": "Al_Ga(0) + As_N(+1) → Al_Ga–As_N(+1)", "binding_eV": {"HSE06": -0.18, "r2SCAN": -0.24, "r2SCAN_in_the_large_cell": -0.23}}, {"reaction": "Al_Ga(0) + As_N(0) → Al_Ga–As_N(0)", "binding_eV": {"HSE06": -0.22, "r2SCAN": -0.26, "r2SCAN_in_the_large_cell": -0.26}}], "by_fermi_level_in_HSE06": [{"fermi_level": "the valence band's top", "reaction": "Al_Ga(0) + As_N(+1) → Al_Ga–As_N(+2) + e⁻", "binding_eV": {"HSE06": -0.14}}, {"fermi_level": "mid-gap", "reaction": "Al_Ga(0) + As_N(0) → Al_Ga–As_N(0)", "binding_eV": {"HSE06": -0.22}}, {"fermi_level": "the conduction band's bottom", "reaction": "Al_Ga(0) + As_N(0) → Al_Ga–As_N(0)", "binding_eV": {"HSE06": -0.22}}], "between_neutral_defects_in_HSE06": {"binding_eV": {"HSE06": -0.22}, "with_their_carriers_in_the_crystal": []}, "further_apart_in_r2SCAN": {"charge": 0, "about": "Some pairings beyond nearest neighbours, on the nearest pair's kinds of site, each relaxed once at its spin, with no search. A negative energy means that it's bound more strongly.", "pairings": [{"sites_apart_Å": 3.23, "energy_above_the_nearest_pair_eV": {"r2SCAN": -0.2}}, {"sites_apart_Å": 3.73, "energy_above_the_nearest_pair_eV": {"r2SCAN": -0.23}}, {"sites_apart_Å": 3.74, "energy_above_the_nearest_pair_eV": {"r2SCAN": -0.25}}, {"sites_apart_Å": 4.54, "energy_above_the_nearest_pair_eV": {"r2SCAN": -0.28}}]}}, "stable_charges_in_HSE06": [2, 1, 0], "charge_transition_levels": [{"transition": "(+2/+1)", "above_valence_band_eV": {"HSE06": 0.04, "r2SCAN": -0.35, "r2SCAN_in_the_large_cell": -0.28}, "below_conduction_band_in_HSE06_eV": 3.16}, {"transition": "(+1/0)", "above_valence_band_eV": {"HSE06": 0.45, "r2SCAN": 0.08, "r2SCAN_in_the_large_cell": 0.08}, "below_conduction_band_in_HSE06_eV": 2.75}], "parts_alone": {"Al_Ga": {"stable_charges_in_HSE06": [0], "charge_transition_levels": []}, "As_N": {"stable_charges_in_HSE06": [1, 0], "charge_transition_levels": [{"transition": "(+1/0)", "above_valence_band_eV": {"HSE06": 0.4, "r2SCAN": 0.06, "r2SCAN_in_the_large_cell": 0.05}, "below_conduction_band_in_HSE06_eV": 2.79}]}}, "states": [{"method": "HSE06", "charge": 4, "stable_for_fermi_levels_eV": null, "net_spin_μB": 0, "structure": "One Al lies between the sites, with 4 N at 1.84 to 2.01 Å, 2 Ga at 2.60 to 2.61 Å and 1 As at 2.63 Å. One As lies between the sites, with 2 N at 1.93 to 2.03 Å, 2 Ga at 2.26 to 2.61 Å and 1 Al at 2.63 Å. A 4-fold site of Ga is empty, 1.00 Å from the Al and 1.71 Å from the As. A 4-fold site of N is empty, 2.95 Å from the Al and 1.09 Å from the As. The two empty sites are 1.95 Å apart. Those two atoms are 2.63 Å apart. Of the host's other atoms, these have drawn apart: Ga–N from 1.95 to 2.79 Å.", "energy_eV": {"HSE06": -1226.282}, "of_which_Kumagai_Oba_correction_eV": 2.672}, {"method": "HSE06", "charge": 3, "stable_for_fermi_levels_eV": null, "net_spin_μB": 1, "structure": "One Al lies 0.99 Å from a 4-fold site of Ga, with 4 N at 1.85 to 2.03 Å, 1 As at 2.50 Å and 2 Ga at 2.62 Å. One As lies 0.58 Å from a 4-fold site of N, with 1 N at 1.97 Å, 3 Ga at 2.30 to 2.59 Å and 1 Al at 2.50 Å. Those two atoms are 2.50 Å apart. Of the host's other atoms, these have drawn apart: Ga–N from 1.95 to 2.96 Å. Its largest moments, in μB, are 0.49 on As.", "energy_eV": {"HSE06": -1226.65}, "of_which_Kumagai_Oba_correction_eV": 1.556}, {"method": "HSE06", "charge": 2, "stable_for_fermi_levels_eV": [0.0, 0.04], "net_spin_μB": 0, "structure": "One Al lies 0.93 Å from a 4-fold site of Ga, with 4 N at 1.85 to 2.10 Å, 1 As at 2.51 Å and 2 Ga at 2.64 Å. One As lies 0.46 Å from a 4-fold site of N, with 1 N at 2.08 Å, 3 Ga at 2.28 to 2.41 Å and 1 Al at 2.51 Å. Those two atoms are 2.51 Å apart. Of the host's other atoms, these have drawn apart: Ga–N from 1.95 to 2.91 Å.", "energy_eV": {"HSE06": -1226.689}, "of_which_Kumagai_Oba_correction_eV": 0.757, "nearest_atoms": ["Al 0.18 0.10 -1.24", "As -0.18 -0.10 1.24", "N 1.72 -0.91 -1.09", "N 0.06 1.94 -1.08", "N -1.27 -0.73 -0.42", "N 0.07 0.04 -3.33", "Ga -1.86 -1.07 2.45", "Ga -0.02 2.08 2.25", "Ga 1.80 -1.05 2.25", "Ga 0.05 2.05 -3.02", "Ga 1.80 -0.98 -3.02"], "next_state_found": {"method": "HSE06", "higher_by_eV": {"HSE06": 0.05}, "net_spin_μB": 2, "structure": "One As lies on a 4-fold site of N, with 3 Ga at 2.33 to 2.41 Å and 1 Al at 2.52 Å. One Al lies 0.77 Å from a 4-fold site of Ga, with 4 N at 1.85 to 2.32 Å, 1 As at 2.52 Å and 3 Ga at 2.72 Å. Those two atoms are 2.52 Å apart. Its largest moments, in μB, are 0.86 on As and 0.10 on N."}}, {"method": "HSE06", "charge": 1, "stable_for_fermi_levels_eV": [0.04, 0.45], "net_spin_μB": 1, "structure": "One As lies on a 4-fold site of N, with 3 Ga at 2.29 to 2.36 Å and 1 Al at 2.31 Å. One Al lies 0.48 Å from a 4-fold site of Ga, with 3 N at 1.87 Å and 1 As at 2.31 Å. Those two atoms are 2.31 Å apart. Its largest moments, in μB, are 0.41 on As.", "energy_eV": {"HSE06": -1226.649}, "of_which_Kumagai_Oba_correction_eV": 0.228, "nearest_atoms": ["As 0.00 0.01 1.16", "Al 0.00 -0.01 -1.16", "N -1.60 -0.94 -1.40", "N -0.01 1.85 -1.41", "N 1.60 -0.94 -1.40", "Ga -0.03 2.11 2.04", "Ga 1.81 -1.13 2.06", "Ga -1.86 -1.12 2.07"], "next_state_found": {"method": "HSE06", "higher_by_eV": {"HSE06": 0.04}, "net_spin_μB": 1, "structure": "One Al lies 0.57 Å from a 4-fold site of Ga, with 3 N at 1.85 Å and 1 As at 2.45 Å. One As lies on a 4-fold site of N, with 3 Ga at 2.29 Å and 1 Al at 2.45 Å. Those two atoms are 2.45 Å apart. Its largest moments, in μB, are 0.44 on As."}}, {"method": "HSE06", "charge": 0, "stable_for_fermi_levels_eV": [0.45, 3.2], "net_spin_μB": 0, "structure": "One Al lies 0.41 Å from a 4-fold site of Ga, with 3 N at 1.88 Å and 1 As at 2.28 Å. One As lies on a 4-fold site of N, with 3 Ga at 2.26 Å and 1 Al at 2.28 Å. Those two atoms are 2.28 Å apart.", "energy_eV": {"HSE06": -1226.203}, "of_which_Kumagai_Oba_correction_eV": 0, "nearest_atoms": ["Al 0.00 0.00 -1.14", "As 0.00 0.00 1.14", "N -1.60 -0.92 -1.46", "N 1.60 -0.92 -1.46", "N 0.00 1.85 -1.46", "Ga -1.82 -1.05 1.96", "Ga 0.00 2.10 1.97", "Ga 1.82 -1.05 1.97"], "next_state_found": {"method": "HSE06", "higher_by_eV": {"HSE06": 0.06}, "net_spin_μB": 0, "structure": "One Al lies 0.34 Å from a 4-fold site of Ga, with 3 N at 1.87 to 1.88 Å and 1 As at 2.26 Å. One As lies on a 4-fold site of N, with 1 Al at 2.26 Å and 3 Ga at 2.26 to 2.27 Å. Those two atoms are 2.26 Å apart."}}], "search": {"charges_tried": [-2, -1, 0, 1, 2, 3, 4], "r2SCAN_relaxations_in_the_small_cell": 308, "r2SCAN_relaxations_in_the_main_cell": 38, "HSE06_relaxations": 23}, "host_crystal": {"lattice": "relaxed in r²SCAN", "primitive_cell_Å": ["3.1830 0.0000 0.0000", "-1.5915 2.7566 0.0000", "0.0000 0.0000 5.1833"], "atoms_Å": ["Ga 0.0000 1.8377 0.0001", "Ga 1.5915 0.9189 2.5917", "N 0.0000 1.8377 1.9530", "N 1.5915 0.9189 4.5447"], "static_permittivity_in_r2SCAN_xx_yy_zz": [9.6, 9.6, 10.6], "supercells": {"small": {"atoms": 72, "nearest_image_Å": 9.9}, "main": {"atoms": 156, "nearest_image_Å": 12.6, "matrix": [[3, -1, 1], [-2, -3, 2], [1, -2, -2]], "k_point": [0.23, 0.27, 0.25]}, "large": {"atoms": 312, "nearest_image_Å": 16.4}}}, "notes_on_the_results": {"notes_with_values_in_HSE06_unless_they_name_another_method": ["Al_Ga–As_N(+2) has another spin within 0.1 eV, so its spin is undecided."]}, "run_times": ["search of many r²SCAN relaxations, four at a time, in the small cell, 9 runs (72 atoms): 422 to 1,544 s each on 16 vCPUs (AMD EPYC, Intel Xeon).", "r²SCAN relaxation, in the main cell, 44 runs: 49 to 531 s each on 8 vCPUs (AMD EPYC, Intel Xeon).", "HSE06 band edges, in the primitive cell (4 atoms): 11 s on 32 vCPUs (AMD EPYC).", "r²SCAN band edges, in the primitive cell, 2 runs (4 atoms): 6 to 9 s each on 32 vCPUs (AMD EPYC).", "HSE06 relaxation, in the main cell, 24 runs: 6 to 26 s each on one H100.", "r²SCAN relaxation, in the large cell: 58 s on 32 vCPUs (AMD EPYC).", "r²SCAN relaxation, in the large cell, 4 runs: 6 to 13 s each on one H100."]}